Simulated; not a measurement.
{"formula": "TiZnAl", "space_group": "Imma", "property": "electron–phonon coupling and superconductivity", "method": {"name": "An attempt at harmonic phonons and their coupling to the electrons by linear response in r²SCAN, without spin–orbit coupling, and then at the isotropic Eliashberg equations, with an assumed μ* of 0.13, the conventional value (arXiv:cond-mat/9604124), which we take at the phonons' root mean square energy", "program": "dft", "known_error": "In our tests on 39 superconductors it gave 0.3 to 5.5 times the measured transition temperature, and typically 1.3 times, on 20 its λ was typically 1.5 times the value inferred from experiment, and a few metals that hardly superconduct, or don't, got transitions of up to 12 K."}, "notes": ["With an eighth of the points on the mesh for the Fermi surface, λ comes out within 1%. The full mesh's density of states is within 3% of the converged one. The phonons' own mesh wasn't refined. At q = (0, 0.5, 0.5) and q = (0.5, 0, 0.5) in the reciprocal axes of the cell that is given, where a distortion would double the primitive cell, the phonons are merely interpolated, so an instability there could be missed.", "The remaining notes are on the crystal's structure and ground state.", "r²SCAN can give a metal moments that are too large, or that the real one lacks, and can choose the wrong order."], "caution": "Some of these results are doubtful; see the notes after them.", "structure": {"cell": {"a": 4.969, "b": 5.154, "c": 7.13}, "sites": [["Ti", "4e", 0, 0.25, 0.6301], ["Zn", "4c", 0.25, 0.25, 0.25], ["Al", "4a", 0, 0, 0]], "relaxed_in": "r²SCAN", "starting_structure": "a guess, made by putting other elements into another crystal's structure, and relaxing or resizing it with learned potentials"}, "values": {"electron_phonon_coupling_lambda": null, "superconducting_temperature_K": null}, "ground_state": {"method": "r²SCAN", "program": "dft", "energy_above_hull_meV_per_atom": 18, "magnetic_order": "antiferromagnetic", "kind_of_order_is_decided_in_this_method": false}, "notes_on_the_results": {"notes": ["No value is given. The ground state has moments, which a run in PBEsol didn't keep, and this calculation is of the crystal without them.", "The run's numbers follow all the same. They may be far off.", "The DFT code relaxed the crystal again in r²SCAN, where its volume is 0.6% smaller. Linear response gave its harmonic phonons and their coupling to the electrons, on a mesh that stands for a supercell 12 Å wide. The electrons' smearing of 0.4 eV, with which the phonons were calculated, can hide a weak charge-density wave. For the sums over the Fermi surface, the phonons and their coupling were interpolated onto a much denser mesh.", "Coupling: λ = 0.22, with 0.74 states per eV per atom at r²SCAN's Fermi level. The phonons that couple have a logarithmic mean of 23.4 meV and a root mean square of 25.9 meV, so λ⟨ω²⟩ = 148 meV². That product goes inversely as the mass of the atoms that move, so it weighs light atoms most, and compares the strength of scattering only between crystals of like masses. The highest phonon is 62.4 meV.", "Phonons under 24.1 meV give half of λ. By wavevector, the 43% of the zone that couples most strongly gives half. The three lowest of the 18 branches give 15%. By the atoms that move, Ti gives 0.11, Zn gives 0.06 and Al gives 0.05.", "Transition: the isotropic Eliashberg equations give none down to 0.1 K with an assumed repulsion of μ* = 0.13, or even 0.10.", "The coupling makes the electrons 1 + λ = 1.22 times as heavy, and with that their heat capacity over the temperature is γ = 6.39 mJ/(mol K²) per formula unit. The bands alone give a plasma energy of E = 3.3 eV and a Fermi speed of v = 0.30 × 10⁶ m/s, in the mean over directions. With no isotropic transition, no gap, penetration depth or coherence length is given.", "The remaining notes are on the crystal's structure and ground state.", "The magnetic order is undecided, since the lowest states are too close to rank with confidence.", "In its magnetic order, a distortion strains the crystal by up to 0.5% and shifts atoms by up to 0.02 Å, which is averaged out in the structure that is given."]}, "run_times": {"this_property": ["r²SCAN single point, 2 runs (6 atoms): 3 s (5×5×5 k-mesh) and 14 s (10×10×10 k-mesh) on 4 vCPUs.", "r²SCAN relaxation (6 atoms, 432 k-points, 5 steps): 14 s on 4 vCPUs (Intel Xeon).", "r²SCAN DFPT electron–phonon coupling with its ground state, Boltzmann resistivity and Eliashberg equations (6 atoms, 432 k-points, 16-point q-mesh, 8,192-point fine k- and q-mesh): 20 min on 60 vCPUs (Intel Xeon).", "Together these used 20 vCPU-hours."]}}